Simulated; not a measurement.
{"formula": "AgSbS2", "space_group": "C2/c", "property": "Seebeck coefficient against doping and temperature", "of": {"carriers": "electrons"}, "method": {"name": "Boltzmann equation at a constant relaxation time, on HSE06's bands with spin–orbit coupling, as our own script fitted them to its levels and r²SCAN's", "program": "The DFT code and BoltzTraP2 26.3.1", "known_error": "In our only tests with gaps over 1 eV in r²SCAN, on three oxides and TiCoSb, whose gaps reach 2.2 eV, it fell short of all 14 measured coefficients, typically by a third. Our checks add no k-points between the lines that a note describes, so a value can occasionally be off by several times what they show, above all where many bands cross near an edge, as in a supercell."}, "notes": ["Each mass is that of one parabolic band with as many electrons and the same conductivity or Seebeck coefficient.", "While one sign of carrier conducts, the coefficient depends on how the relaxation time changes with energy, and not on its length. The second set of values has scattering in proportion to the density of states, which in doped crystals missed measurements by more, nearly always falling short, and sometimes had the wrong sign.", "The highest power factor is sought among the dopings of 10¹⁷ to 10²¹ per cm³ that give the coefficient the carriers' own sign, and leave the Fermi level within 0.5 eV of the gap.", "Doping only moves the Fermi level in the static crystal's bands, which is crude at 10²¹ per cm³. Phonon drag and polarons are left out, and whether the crystal can be so doped or so heated isn't calculated.", "The remaining notes are on the crystal's structure and ground state.", "r²SCAN puts Cu's and Ag's filled d levels too high, so such a compound's gap is typically 0.6 to 1.1 eV too narrow, and can close."], "caution": "Some of these results are doubtful; see the notes after them.", "structure": {"cell": {"a": 12.797, "b": 4.626, "c": 13.273, "beta": 98.65}, "sites": [["Ag", "4a", 0, 0, 0], ["Ag", "4e", 0, 0.4914, 0.25], ["Sb", "8f", 0.2452, 0.0246, 0.8723], ["S", "8f", 0.1088, 0.3074, 0.4142], ["S", "8f", 0.1439, 0.1524, 0.699]], "relaxed_in": "r²SCAN", "starting_structure": "a calculated one from the Materials Project"}, "values": {"net_doping_per_cm3": [1e+18, 1e+19, 1e+20, 1e+21], "seebeck_coefficient_microvolt_per_K": {"300 K": [-522, -326, -148, -21], "600 K": [-608, -410, -217, -52], "900 K": [-652, -454, -258, -84]}, "seebeck_coefficient_with_scattering_by_density_of_states_microvolt_per_K": {"300 K": [-465, -270, -109, 20], "600 K": [-565, -368, -182, 0], "900 K": [-610, -412, -218, -26]}, "seebeck_coefficient_by_axis_microvolt_per_K": {"best conducting": {"300 K": [-528, -332, -154, -23], "600 K": [-613, -415, -221, -56], "900 K": [-657, -459, -263, -90]}, "second": {"300 K": [-523, -327, -150, -16], "600 K": [-608, -411, -217, -39], "900 K": [-647, -449, -252, -64]}, "third": {"300 K": [-478, -281, -93, -88], "600 K": [-553, -356, -165, -146], "900 K": [-639, -442, -257, -183]}}, "conductivity_over_relaxation_time_1e18_per_ohm_m_s": {"300 K": [0.04, 0.4, 3.7, 27], "600 K": [0.035, 0.35, 3.4, 25], "900 K": [0.031, 0.31, 3.0, 22]}, "conductivity_over_relaxation_time_by_axis_1e18_per_ohm_m_s": {"best conducting": {"300 K": [0.058, 0.57, 5.5, 43], "600 K": [0.053, 0.53, 5.2, 40], "900 K": [0.048, 0.48, 4.7, 36]}, "second": {"300 K": [0.052, 0.51, 4.8, 37], "600 K": [0.046, 0.46, 4.5, 32], "900 K": [0.04, 0.4, 3.9, 27]}, "third": {"300 K": [0.011, 0.1, 0.74, 1.9], "600 K": [0.0061, 0.059, 0.49, 2.7], "900 K": [0.0045, 0.044, 0.4, 3.3]}}, "fermi_level_above_the_conduction_band_bottom_eV": {"300 K": [-0.09, -0.03, 0.05, 0.27], "600 K": [-0.24, -0.12, 0.01, 0.25], "900 K": [-0.41, -0.23, -0.05, 0.23]}, "conductivity_mass_in_electron_masses": {"300 K": [0.7, 0.71, 0.76, 1.0], "600 K": [0.8, 0.8, 0.83, 1.1], "900 K": [0.91, 0.91, 0.94, 1.3]}, "seebeck_mass_in_electron_masses": {"300 K": [1.2, 1.2, 1.3, 0.7], "600 K": [1.2, 1.2, 1.2, 0.88], "900 K": [1.1, 1.1, 1.1, 0.98]}, "highest_power_factor_over_relaxation_time_1e10_W_per_m_K2_s": {"300 K": 8.2, "600 K": 17, "900 K": 24}, "doping_at_that_power_factor_per_cm3": {"300 K": 1e+20, "600 K": 2e+20, "900 K": 3e+20}, "seebeck_coefficient_at_that_power_factor_microvolt_per_K": {"300 K": -141, "600 K": -165, "900 K": -173}, "gap_of_these_bands_eV": 2.09}, "ground_state": {"method": "r²SCAN", "program": "dft", "energy_above_hull_meV_per_atom": 0, "magnetic_order": "none"}, "notes_on_the_results": {"notes": ["The bands are r²SCAN's, corrected by a fit to HSE06's own levels at 36 k-points. Near the edges the fit misses a point that is left out of it by about 5 meV, on average.", "The bands have a gap of 2.09 eV, against a gap of 1.57 eV in r²SCAN with spin–orbit coupling.", "The sums count the calculated bands' states within 1.2 eV of the band edges, with BoltzTraP2's limit on the Fermi function's argument (fd._FD_XMAX) set to 60. For the second set, our script finds the mean squared velocity at each energy in bins of 0.005 meV, on up to eight randomly shifted k-meshes.", "BoltzTraP2 interpolated the bands from 1,961 k-points that symmetry leaves distinct, and misses further points near the edges by about 1 meV. The crystal's lattice planes lie up to 13.1 Å apart, so each k-point near a band edge was put on a line of 16 across the zone, at right angles to those planes. As a check, the sums were repeated with lines of half as many, and with a Fourier series that is smoother from one line to the next, each time with other random shifts. That changes the given tables of Seebeck coefficients and conductivities by 2% or less, with a coefficient's size taken as at least 86 μV/K and at most 500.", "The values without an axis are for grains of all orientations side by side. In so low a symmetry the axes are the conductivity's principal ones, which are found anew at each doping and temperature. It can conduct under 5% as well along the third as it does at best, so the coefficient there is of little use.", "The remaining notes are on the crystal's structure and ground state.", "The crystal's relaxation began in space group Cc with 16 atoms in the primitive cell, and ended within 0.03 Å of the higher symmetry of space group C2/c.", "Learned potentials relaxed some other structures of this formula and put them higher, and DFT didn't calculate them, so one may still be lower."]}, "run_times": {"this_property": ["r²SCAN+SOC single point with band energies, 10 runs (16 atoms, 30 k-points): from 24 s (bands at 6 k-points) to 98 s (bands at 68 k-points) on 16 vCPUs (AMD EPYC), summing to 12 min.", "Gaussian-process model of a hybrid's correction to the bands, 3 runs: 2 to 4 s each on 4 vCPUs (AMD EPYC), summing to 9 s.", "HSE06+SOC single point with band energies, 4 runs (16 atoms, 12 k-points, light settings): from 1.8 min (bands at 6 k-points) to 2.4 min (bands at 9 k-points) on 32 vCPUs (AMD EPYC), summing to 8.7 min.", "r²SCAN+SOC single point with band energies, 19 runs (16 atoms, 30 k-points, bands at 78 k-points): 2.0 to 6.5 min each on 16 vCPUs (Intel Xeon), summing to 73 min.", "BoltzTraP2, band interpolation and Boltzmann transport, 3 runs (16 atoms, 14 bands): from 22 s (984 irreducible k-points) to 52 s (1,961 irreducible k-points) on 4 vCPUs (AMD EPYC), summing to 2.0 min.", "Together these used 28 vCPU-hours."]}}